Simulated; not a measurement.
{"formula": "Cs3Na3MgBr8", "space_group": "R-3m", "property": "refractive index and optical absorption", "method": {"name": "r²SCAN+rVV10 by independent particles, moved to HSE06's gap, without excitons, local fields, phonons or spin–orbit coupling", "program": "dft", "known_error": "In our tests on 54 crystals with direct gaps over 1.2 eV, it missed the refractive index measured below the gap by 3% on average, while Abbe numbers were about a quarter too high, and absorption near the edge was often only half the measured."}, "notes": ["The onsets rest on HSE06's gap, which is too narrow in such halides, and leave out excitons, which lower a real edge and so take back part of that error. In our tests on five, that gap lay from 1.5 eV under the measured edge of absorption to 0.3 above it.", "The remaining notes are on the crystal's structure and ground state.", "The gap of a halide in r²SCAN+rVV10 is typically 25 to 35% too narrow, by our tests."], "caution": "Some of these results are doubtful; see the notes after them.", "structure": {"cell": {"a": 8.609, "c": 24.675}, "sites": [["Cs", "9d", 0.5, 0, 0.5], ["Na", "9e", 0.5, 0, 0], ["Mg", "3a", 0, 0, 0], ["Br", "6c", 0, 0, 0.2683], ["Br", "18h", 0.1525, 0.8475, 0.0611]], "relaxed_in": "r²SCAN+rVV10", "starting_structure": "a calculated one from the Alexandria database"}, "values": {"refractive_index_at_long_wavelengths": 1.67, "electronic_permittivity": 2.78, "refractive_index_at_589_nm": 1.69, "refractive_index_at_589_nm_by_polarisation": {"across c": 1.68, "along c": 1.71}, "birefringence_at_long_wavelengths": 0.024, "birefringence_at_589_nm": 0.027, "abbe_number": 37, "onset_of_direct_absorption_at_1_per_μm_eV": 5.14, "onset_above_band_gap_eV": 0.03, "onset_of_direct_absorption_at_10_per_μm_eV": 6.23, "direct_absorption_at_589_nm_per_μm": 0, "efficiency_of_an_ideal_solar_cell_0.5_μm_thick_by_direct_absorption_percent": 0.0}, "ground_state": {"method": "r²SCAN+rVV10", "program": "dft", "energy_above_hull_meV_per_atom": 73, "magnetic_order": "none"}, "notes_on_the_results": {"notes": ["Every transition is moved up by 0.65 eV, which makes the least direct gap 5.10 eV, as in HSE06. That is also its band gap.", "The transition across r²SCAN+rVV10's least direct gap, at Γ, is allowed: its Kane energy 2|p|²/m is 2.48 eV, as a mean over polarisations (3.7 across c and 0.00 along c). That is summed over the 2 transitions within about 0.03 eV of the lowest. Another strong transition lies only 0.04 eV higher, and isn't counted.", "The polarisations' onsets lie close together: their spread, from where one reaches 1 per μm to where all do, is 0.03 eV.", "Up to 12 eV, the mean ε₂, smoothed by 0.1 eV, has peaks of 3.7 at 8.1 eV and 4.5 at 9.8 eV.", "Spin–orbit coupling, which is left out, narrows the least direct gap by 0.17 eV, and may move the onsets by as much."]}, "run_times": {"this_property": ["HSE06 single point with band energies (15 atoms, 16 k-points, bands at 2 k-points): 35 s on 16 vCPUs (Intel Xeon).", "r²SCAN+rVV10 single point with independent-particle optics (15 atoms, 50 k-points, 150 bands, k·p interpolation between the k-points): 2.2 min on 4 vCPUs (Intel Xeon).", "r²SCAN+rVV10 single point with independent-particle optics (15 atoms, 50 k-points, 1 k-point for the optics, 42 empty bands): 58 s on 4 vCPUs (Intel Xeon).", "Together these used 22 vCPU-minutes."]}}